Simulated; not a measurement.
{"material": "amorphous SiO₂/largely crystalline HfO₂ with an oxide layer of 75% W and 25% Mo", "family": "dipole layers between amorphous silica and largely crystalline hafnia", "design": {"dopant": "W", "codopant": "Mo", "share": 25}, "added_cations_1e14_per_cm2": {"Mo": 1.81, "W": 5.44}, "method": "Learned potentials made this structure. NEP89 quenched the two films, and PET-MAD relaxed them, and then, with every mass set to 25 u, melted the middle of the stack at 5000 K, held it at 3200 K for 4.5 ps, cooled it to 1400 K in 9 ps and then to 100 K, and relaxed it. r²SCAN at 500 eV (PAW, Γ point, dipole correction) then relaxed it for up to 12 steps, towards 0.12 eV/Å. Atoms tagged 0 stayed where the potentials put them, and those tagged 2 moved as one body. The undoped stacks' and crystalline oxides' values were calculated beforehand in the DFT code, with the same PAW files. A threshold shift is the vacuum step of a blank, which is the same stack with a layer of HfO₂, less this stack's.", "check_against_measurements": "This method missed its check: for six elements, differences between mean shifts were 0.32 V off, where 0.25 was allowed and predicting no change gives 0.44. That supports a large change's direction, and not its size. The other quantities are unchecked. No measured shift was compared for Mo. No measured shift was compared for W.", "limits": "There is no silicon channel, gate metal or fixed charge, and the layer was put at the interface by hand. The potentials have no explicit long-range electrostatics. PET-MAD's energies favour large dipoles more than r²SCAN's do, so it probably exaggerates differences between layers. The slab's free faces can set its gap. The melt's height is fixed by an assumed volume for each oxide, which the added thickness mostly repeats.", "note": "This is one small glass. Its step scatters from glass to glass by 0.6 to 1.2 V, depending on the layer, so only the mean of many is a prediction. A state's shares are as the DFT code divides it among the atoms, and another division would give other shares.", "zero_of_the_shifts": "The blank only adds HfO₂ to HfO₂, which should shift nothing, yet its vacuum step lies 0.26 ± 0.05 V from that of the stack with no layer, for an unknown cause. So the zero of these shifts is unsure by about that much, and those from the blank were mostly more negative than the measured ones. This layer's mean shift is negative from the blank and positive from the stack with no layer, so the calculation doesn't show which way it moves a threshold.", "threshold_shift_of_all_cells_V": {"mean": -0.197, "standard_error": 0.074, "cells": 125, "mean_from_the_stack_with_no_layer": 0.069}, "r2SCAN": {"vacuum_step_hafnia_less_silica_eV": -0.424, "slab_gap_eV": 2.291, "highest_filled_state_shares": {"O": 0.95, "Si": 0.0, "Hf": 0.04, "W": 0.0, "Mo": 0.0}, "lowest_empty_state_shares": {"O": 0.37, "Si": 0.02, "Hf": 0.0, "W": 0.05, "Mo": 0.55}, "threshold_shift_V": -1.405, "largest_force_left_eV_per_angstrom": 0.613, "dopants": {"Mo": {"effective_coordination_number": 3.62, "oxygen_bond_angstrom": 1.76, "share_of_its_oxygens_on_Si": 0.38, "share_of_its_oxygens_on_Hf": 0.0}, "W": {"effective_coordination_number": 4.32, "oxygen_bond_angstrom": 1.835, "share_of_its_oxygens_on_Si": 0.26, "share_of_its_oxygens_on_Hf": 0.33}}, "Si_O_Si_bridges": 43, "oxygens_on_one_Si": 10, "O_O_bonds": 0}, "structure_from_the_learned_potentials": {"cell_angstrom": [10.5, 10.5, 31.0], "elements": "O O Si O O Si O O O O Si Si O Si O O Si Si Si O Si O O O Si Si O O O O Si Si O O O O Si O O O O O Si O Si Si O Si O O O O Si O O O O O O O O Si O Si Si Si O O Si O O O O O Hf O O O O O O Hf Hf Hf Hf O Hf Hf O O O O O O O Hf O Hf O O O O O O Hf O Hf Hf O O Hf O Hf O O O O O Hf Hf Hf O O Hf O O O Hf O O O Hf Hf O O Hf O O O O Hf Hf O O W O O O O W O W O W O O Mo O O O W O O O O O O O O O W Mo O O O O", "tags": "10011100110111100111001010010100011010000001010000110001011001111111010121122121211112211111222221211221122211222122111111112222111221221211222211111111111111111111111111111111", "positions_angstrom": [[8.781, 7.773, 11.942], [4.109, 6.675, 7.517], [1.584, 4.051, 8.041], [6.477, 7.37, 13.351], [0.222, 7.111, 13.984], [1.111, 6.026, 10.402], [2.352, 7.379, 5.764], [8.678, 5.124, 7.658], [3.874, 1.889, 10.322], [8.678, 3.327, 9.751], [1.629, 8.667, 6.485], [9.443, 8.162, 10.519], [5.925, 0.678, 16.427], [1.714, 8.748, 9.694], [6.96, 9.716, 12.343], [1.655, 8.47, 8.111], [7.398, 9.168, 8.574], [5.034, 7.258, 12.556], [7.7, 8.413, 12.974], [2.473, 8.219, 13.903], [3.836, 0.393, 6.342], [2.869, 3.189, 7.573], [3.86, 6.3, 13.113], [0.127, 3.354, 7.876], [2.217, 9.12, 15.213], [7.943, 5.652, 6.294], [7.91, 9.407, 5.474], [2.723, 9.981, 9.962], [6.96, 10.434, 7.654], [5.389, 6.828, 11.038], [5.672, 6.67, 7.937], [6.789, 10.482, 6.033], [5.194, 10.15, 5.792], [2.162, 7.287, 10.278], [4.482, 8.748, 12.322], [5.534, 3.272, 6.699], [9.961, 8.225, 14.911], [0.074, 8.82, 5.997], [6.182, 8.06, 8.633], [6.534, 6.389, 6.606], [7.602, 4.289, 5.421], [2.514, 9.981, 6.09], [3.943, 3.288, 6.343], [5.292, 10.301, 10.314], [9.007, 8.393, 6.2], [5.429, 9.982, 11.922], [3.984, 0.674, 7.948], [2.973, 6.073, 6.511], [8.116, 2.613, 7.324], [3.692, 1.853, 5.589], [9.135, 4.205, 15.77], [1.508, 4.666, 9.595], [9.042, 3.619, 8.172], [3.614, 4.779, 5.689], [7.008, 1.477, 5.388], [6.655, 4.11, 14.293], [8.846, 6.849, 5.647], [10.118, 6.68, 10.071], [7.181, 4.971, 11.151], [8.65, 8.45, 7.798], [5.913, 5.393, 8.905], [3.968, 0.447, 9.568], [6.4, 2.52, 11.155], [7.77, 3.466, 11.099], [4.78, 2.861, 11.255], [5.772, 5.394, 10.491], [0.27, 9.118, 10.371], [4.571, 4.364, 10.751], [7.038, 2.917, 6.158], [8.193, 9.141, 9.987], [1.665, 5.462, 7.263], [4.838, 0.616, 12.918], [0.393, 6.016, 25.605], [1.971, 1.473, 13.519], [2.447, 4.272, 21.504], [8.033, 7.758, 23.596], [5.313, 0.762, 23.792], [9.144, 5.941, 21.946], [8.078, 2.506, 25.551], [3.927, 9.434, 21.944], [0.388, 2.517, 25.61], [5.054, 9.584, 20.217], [2.322, 7.806, 21.577], [10.393, 5.947, 20.302], [5.164, 5.872, 20.23], [0.386, 9.519, 25.612], [6.786, 4.257, 25.178], [7.583, 7.721, 21.494], [9.116, 9.413, 21.812], [6.481, 0.682, 19.423], [7.752, 5.783, 17.75], [10.12, 2.942, 18.118], [8.033, 4.255, 23.593], [8.078, 9.503, 25.557], [5.312, 4.262, 23.788], [1.535, 7.768, 25.183], [0.063, 0.764, 23.794], [2.46, 0.798, 21.534], [2.783, 7.774, 23.596], [3.774, 4.262, 19.971], [6.599, 9.643, 21.579], [8.033, 0.754, 23.598], [5.312, 7.765, 23.79], [9.153, 2.56, 21.914], [4.983, 2.619, 20.177], [0.061, 7.767, 23.796], [4.197, 2.513, 24.077], [6.784, 7.758, 25.181], [8.529, 0.481, 17.239], [7.119, 8.518, 17.69], [1.533, 0.767, 25.186], [8.082, 6.002, 25.551], [9.449, 2.512, 24.08], [6.277, 4.248, 19.929], [5.636, 2.51, 25.605], [2.829, 9.519, 25.556], [6.584, 2.394, 21.531], [1.361, 2.499, 21.757], [7.708, 4.212, 21.458], [10.399, 9.669, 20.19], [10.426, 2.498, 20.2], [1.354, 9.597, 21.791], [4.208, 9.717, 17.995], [7.79, 0.777, 21.47], [2.784, 4.265, 23.592], [2.834, 6.017, 25.546], [2.831, 2.52, 25.554], [9.451, 6.011, 24.079], [0.741, 7.788, 20.22], [8.929, 4.229, 19.852], [3.888, 6.113, 21.827], [9.447, 9.514, 24.083], [6.782, 0.757, 25.183], [2.118, 6.388, 18.439], [5.64, 6.011, 25.602], [4.201, 6.014, 24.074], [6.593, 5.935, 21.764], [0.063, 4.262, 23.794], [0.996, 4.252, 20.062], [1.1, 0.788, 19.929], [1.538, 4.265, 25.181], [4.196, 9.514, 24.081], [5.636, 9.51, 25.609], [2.784, 0.771, 23.599], [8.528, 7.581, 17.88], [3.851, 2.218, 15.543], [5.975, 7.748, 20.145], [0.602, 9.351, 15.279], [9.739, 8.885, 18.418], [7.073, 1.218, 17.674], [2.19, 1.062, 17.493], [1.962, 6.418, 13.541], [2.02, 5.279, 14.782], [9.057, 4.323, 17.656], [8.605, 7.191, 19.832], [10.171, 5.684, 18.125], [8.18, 3.399, 14.309], [7.466, 3.008, 17.649], [4.645, 2.126, 18.133], [8.659, 3.282, 12.458], [3.832, 0.839, 17.133], [9.368, 7.473, 16.205], [8.64, 8.852, 14.209], [3.262, 10.368, 15.275], [3.412, 8.188, 19.828], [7.937, 1.803, 14.764], [4.75, 6.517, 18.109], [1.279, 5.624, 11.993], [1.359, 6.002, 21.825], [2.661, 8.131, 16.437], [3.311, 7.534, 18.061], [3.6, 1.626, 13.896], [3.932, 0.806, 20.187], [4.141, 2.994, 12.77], [9.089, 0.842, 19.985], [3.901, 2.604, 21.951]]}, "structure_after_r2SCAN": {"cell_angstrom": [10.5, 10.5, 31.0], "elements": "O O Si O O Si O O O O Si Si O Si O O Si Si Si O Si O O O Si Si O O O O Si Si O O O O Si O O O O O Si O Si Si O Si O O O O Si O O O O O O O O Si O Si Si Si O O Si O O O O O Hf O O O O O O Hf Hf Hf Hf O Hf Hf O O O O O O O Hf O Hf O O O O O O Hf O Hf Hf O O Hf O Hf O O O O O Hf Hf Hf O O Hf O O O Hf O O O Hf Hf O O Hf O O O O Hf Hf O O W O O O O W O W O W O O Mo O O O W O O O O O O O O O W Mo O O O O", "tags": "10011100110111100111001010010100011010000001010000110001011001111111010121122121211112211111222221211221122211222122111111112222111221221211222211111111111111111111111111111111", "positions_angstrom": [[8.77, 7.754, 11.932], [4.109, 6.675, 7.517], [1.584, 4.051, 8.041], [6.473, 7.324, 13.34], [0.147, 6.84, 14.109], [1.079, 6.008, 10.389], [2.352, 7.379, 5.764], [8.678, 5.124, 7.658], [3.81, 1.87, 10.286], [8.646, 3.339, 9.744], [1.629, 8.667, 6.485], [9.432, 8.158, 10.52], [5.528, 0.443, 16.4], [1.704, 8.727, 9.7], [6.973, 9.692, 12.384], [1.655, 8.47, 8.111], [7.398, 9.168, 8.574], [5.01, 7.25, 12.576], [7.706, 8.37, 13.004], [2.171, 8.236, 13.57], [3.836, 0.393, 6.342], [2.869, 3.189, 7.573], [3.814, 6.331, 13.144], [0.127, 3.354, 7.876], [2.166, 8.917, 15.034], [7.943, 5.652, 6.294], [7.91, 9.407, 5.474], [2.729, 9.945, 9.96], [6.96, 10.434, 7.654], [5.341, 6.809, 11.05], [5.672, 6.67, 7.937], [6.789, 10.482, 6.033], [5.194, 10.15, 5.792], [2.135, 7.263, 10.285], [4.491, 8.751, 12.357], [5.534, 3.272, 6.699], [9.889, 7.965, 15.028], [0.074, 8.82, 5.997], [6.182, 8.06, 8.633], [6.534, 6.389, 6.606], [7.602, 4.289, 5.421], [2.514, 9.981, 6.09], [3.943, 3.288, 6.343], [5.285, 10.304, 10.349], [9.007, 8.393, 6.2], [5.442, 9.981, 11.967], [3.984, 0.674, 7.948], [2.973, 6.073, 6.511], [8.116, 2.613, 7.324], [3.692, 1.853, 5.589], [8.762, 3.897, 15.768], [1.502, 4.661, 9.582], [9.042, 3.619, 8.172], [3.614, 4.779, 5.689], [7.008, 1.477, 5.388], [6.359, 3.579, 14.217], [8.846, 6.849, 5.647], [10.097, 6.674, 10.051], [7.12, 4.928, 11.174], [8.65, 8.45, 7.798], [5.913, 5.393, 8.905], [3.962, 0.42, 9.572], [6.312, 2.499, 11.084], [7.703, 3.419, 11.08], [4.699, 2.861, 11.21], [5.73, 5.381, 10.493], [0.261, 9.108, 10.366], [4.504, 4.364, 10.702], [7.038, 2.917, 6.158], [8.187, 9.145, 9.984], [1.665, 5.462, 7.263], [4.842, 0.614, 12.958], [-0.177, 5.77, 25.573], [1.9, 1.348, 13.288], [1.907, 4.033, 21.485], [7.463, 7.511, 23.564], [4.742, 0.516, 23.759], [8.58, 5.696, 21.914], [7.507, 2.259, 25.518], [3.378, 9.185, 21.909], [-0.183, 2.27, 25.578], [4.558, 9.331, 20.234], [1.829, 7.559, 21.495], [9.863, 5.706, 20.306], [4.616, 5.671, 20.186], [-0.184, 9.272, 25.579], [6.215, 4.01, 25.146], [7.069, 7.463, 21.444], [8.583, 9.151, 21.747], [6.044, 0.263, 19.379], [7.344, 5.504, 17.659], [9.695, 2.657, 18.113], [7.463, 4.008, 23.56], [7.507, 9.256, 25.524], [4.742, 4.015, 23.756], [0.965, 7.521, 25.15], [-0.508, 0.518, 23.762], [1.953, 0.544, 21.482], [2.213, 7.527, 23.563], [3.228, 4.037, 19.946], [6.055, 9.38, 21.623], [7.463, 0.507, 23.566], [4.742, 7.519, 23.758], [8.596, 2.309, 21.888], [4.444, 2.424, 20.146], [-0.51, 7.52, 23.763], [3.627, 2.266, 24.045], [6.213, 7.511, 25.149], [8.123, 0.187, 17.207], [6.68, 8.186, 17.473], [0.963, 0.52, 25.153], [7.512, 5.755, 25.519], [8.878, 2.265, 24.047], [5.736, 4.043, 19.899], [5.066, 2.264, 25.573], [2.258, 9.272, 25.523], [6.053, 2.124, 21.432], [0.829, 2.236, 21.731], [7.162, 3.972, 21.416], [9.907, 9.418, 20.154], [9.918, 2.245, 20.196], [0.832, 9.345, 21.736], [3.61, 9.523, 17.862], [7.268, 0.505, 21.433], [2.214, 4.018, 23.56], [2.263, 5.77, 25.514], [2.261, 2.274, 25.522], [8.88, 5.764, 24.047], [0.263, 7.516, 20.153], [8.411, 3.956, 19.821], [3.343, 5.892, 21.787], [8.876, 9.267, 24.05], [6.212, 0.51, 25.15], [1.485, 6.737, 17.899], [5.07, 5.764, 25.57], [3.63, 5.767, 24.041], [6.044, 5.709, 21.721], [-0.508, 4.015, 23.762], [0.476, 4.016, 20.056], [0.618, 0.538, 19.865], [0.968, 4.018, 25.148], [3.626, 9.268, 24.048], [5.065, 9.264, 25.576], [2.213, 0.524, 23.566], [8.099, 7.304, 17.809], [3.565, 2.144, 15.489], [5.515, 7.526, 20.056], [0.59, 8.99, 15.498], [9.211, 8.652, 18.405], [6.675, 0.91, 17.684], [1.789, 1.03, 17.297], [1.893, 6.314, 13.506], [2.06, 5.139, 14.705], [8.634, 4.035, 17.661], [8.094, 6.911, 19.767], [9.753, 5.371, 18.142], [7.955, 3.044, 14.268], [7.054, 2.702, 17.689], [4.265, 1.89, 18.11], [8.541, 3.122, 12.444], [3.427, 0.716, 17.005], [9.109, 7.202, 16.214], [8.679, 8.718, 14.239], [3.033, 10.291, 15.144], [2.966, 7.938, 19.721], [7.854, 1.418, 14.645], [4.178, 6.154, 18.104], [1.222, 5.534, 11.961], [0.822, 5.771, 21.809], [2.992, 7.842, 15.96], [3.019, 7.466, 17.823], [3.475, 1.582, 13.811], [3.464, 0.567, 20.156], [4.028, 2.96, 12.703], [8.596, 0.597, 19.965], [3.356, 2.366, 21.913]]}, "run_times": ["melt and quench of 2 cells with the learned potential PET-MAD, 64 runs (176 atoms): 2,081 to 5,469 s each on 4 vCPUs (AMD EPYC, Intel Xeon).", "r²SCAN relaxation, 127 runs (176 atoms): 154 to 815 s each on 16 vCPUs (AMD EPYC, Intel Xeon).", "HSE06 single point, 4 runs (176 atoms): 682 to 804 s each on 16 vCPUs (AMD EPYC, Intel Xeon)."]}